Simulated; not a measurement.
{"formula": "CsTl2F7", "space_group": "Cmmm", "property": "orbital make-up of the electronic states", "method": {"name": "r²SCAN, with Löwdin's projections of the states", "program": "our DFT code", "known_error": "In our tests on 61 crystals, our DFT code and VASP agreed within 0.05 eV on a centre and 1 point on a share nine times in ten, but another choice of orbitals often changes a share by 10 to 60% of itself, and typically moves a centre by 0.1 eV, or by 0.3 for an early metal's d and 0.7 for a metal's p."}, "notes": ["Our DFT code projects the states on free atoms' orbitals, made orthogonal by Löwdin's method, and our own script averages over energy, so counts and shares are approximate.", "A shell's centre is the mean energy of the middle 80% of its filled states, over all its element's atoms, and its marks are the means around their 10% and 90% points. Its count includes its share of the bonds, so a formally empty shell has one too.", "What a shell has below the lowest energy that is counted, as in the 2s bands of N, O and F, is left out, so its count can be short.", "Energies are from the valence-band top, and states are counted down to −12 eV, or −17 for Cs 5p and Tl 6s. A shell may have gaps between its marks, so its centre is a mean and needn't be a level. Weight in a distant band can pull a mark far out, and the centre too.", "The shares of the highest filled and the lowest empty state are means over any states that are degenerate with them. Those within 0.3 eV can differ, since a flatter band nearby can outweigh that state.", "The rest of the states lies in shells that aren't named, such as most elements' outer s, or in no orbital, as between the atoms. Most metals' empty p shells aren't projected on, so their neighbours' counts and shares take in part of that weight.", "The empty d shell of Cs isn't projected on, so the other atoms' shares take in part of that weight.", "These states are calculated without spin–orbit coupling, which would split Cs 5p and Tl 6p.", "The remaining notes are on the crystal's structure and ground state.", "The gap of a halide in r²SCAN is typically 25 to 35% too narrow, by our tests."], "structure": {"cell": {"a": 6.855, "b": 11.577, "c": 4.383}, "sites": [["Cs", "2a", 0, 0, 0], ["Tl", "4j", 0, 0.3088, 0.5], ["F", "2c", 0.5, 0, 0.5], ["F", "4i", 0, 0.2956, 0], ["F", "8q", 0.1891, 0.1465, 0.5]], "relaxed_in": "r²SCAN", "starting_structure": "a calculated one from the Alexandria database"}, "values": {"filled_shells": {"Cs 5p": {"electrons_per_atom": 5.9, "centre_eV": -3.89, "lower_mark_eV": -4.2, "upper_mark_eV": -2.3}, "Tl 6s": {"electrons_per_atom": 0.6, "centre_eV": -4.45, "lower_mark_eV": -5.3, "upper_mark_eV": -3.0}, "Tl 6p": {"electrons_per_atom": 0.5, "centre_eV": -2.32, "lower_mark_eV": -3.8, "upper_mark_eV": -1.3}, "F 2p": {"electrons_per_atom": 5.6, "centre_eV": -1.27, "lower_mark_eV": -3.7, "upper_mark_eV": -0.3}}, "shares_within_0.3_eV_of_the_valence_band_top_percent": {"F 2p": 94, "the rest": 6}, "shares_within_0.3_eV_of_the_conduction_band_bottom_percent": {"Tl 6s": 53, "F 2p": 22, "Tl 6p": 1, "the rest": 24}, "shares_of_the_highest_filled_state_percent": {"F 2p": 93, "the rest": 7}, "shares_of_the_lowest_empty_state_percent": {"Tl 6s": 54, "F 2p": 19, "the rest": 27}}, "ground_state": {"method": "r²SCAN", "program": "our DFT code", "energy_above_hull_meV_per_atom": 0, "magnetic_order": "none"}, "notes_on_the_results": {"notes": ["The highest energy at which Cs 5p holds most of the states is −3.73 eV, with no empty range between that and the next filled states."]}, "run_times": {"this_property": ["Our DFT code, r²SCAN single point with density of states (10 atoms, 150 k-points, 1,300-point k-mesh for the density of states): 22 s on 16 vCPUs (Intel Xeon)."]}}